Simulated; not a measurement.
{"formula": "Sc4GaC2S", "space_group": "P-6m2", "property": "magnetic ground state among collinear orders", "method": {"name": "r²SCAN", "program": "dft", "known_error": "On metals with no moment on V to Ni or in an f shell in our tests, it told rightly whether a magnet has a net moment or is an antiferromagnet in 4 of 7, gave moments to 7 of 18 that have no magnetic order, and made weak magnets' moments several times too large. Its competing phases and elements may have used any of our builds. Put on one zero, their energies agreed within 0.13 meV per atom in nine of ten, but about one magnetic run in fifty ended in another state."}, "caution": "Some of these results are doubtful; see the notes after them.", "values": {"magnetic_order": "none", "kind_of_order_is_decided_in_this_method": false, "net_moment_μB_per_formula_unit": 0.0, "list_of_orders": [{"order": "parallel spins", "energy_meV_per_magnetic_atom": -2.7}, {"order": "no moments", "energy_meV_per_magnetic_atom": 0}]}, "structure": {"cell": {"a": 3.379, "c": 13.296}, "sites": [["Sc", "2g", 0, 0, 0.3666], ["Sc", "2h", "1/3", "2/3", 0.182], ["Ga", "1a", 0, 0, 0], ["C", "2i", "2/3", "1/3", 0.2732], ["S", "1d", "1/3", "2/3", 0.5]], "relaxed_in": "r²SCAN", "starting_structure": "a calculated one from the Open Quantum Materials Database"}, "ground_state": {"method": "r²SCAN", "program": "dft", "energy_above_hull_meV_per_atom": 52}, "notes_on_the_results": {"notes": ["By their coarse meshes of k-points, the list's energies can be several meV off.", "The magnetic order is undecided, since the lowest states are too close to rank with confidence. One of them has a net moment of 0.3 μB per formula unit, and the values are for another.", "This is the lowest state found from six collinear starts. The list's distances and energies, per Ga, are from rougher runs with fewer k-points, on the structure relaxed from parallel spins. The differences below zero are too small for those runs to tell, and the lowest had no final run."]}}